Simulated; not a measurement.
{"formula": "Ni0.25Pd0.75Ge", "space_group": "Pnma", "property": "random alloy", "of": {"alloy": "Ni1-xPdxGe", "x": 0.75}, "method": {"name": "r²SCAN on a special quasirandom cell of 64 atoms, at 0 K and without the entropy of mixing", "program": "The DFT code, and icet 4.0 for the arrangement", "known_error": "We have no test on such alloys, and in our tests on eight alloys of two metals, the mixing energy missed the measured or fitted one by 17 meV per atom on average, and by 48 in Cu–Au."}, "notes": ["Neither end member was found to have moments, and the cell was calculated without spin.", "The formation energy is relative to fcc Pd (ferromagnetic in r²SCAN, unlike the real metal; the moments lower that metal by about 10 meV per Pd atom), ferromagnetic fcc Ni and diamond Ge."], "structure": {"cell": {"a": 5.664, "b": 3.547, "c": 6.158}, "sites": [[{"Ni": 0.25, "Pd": 0.75}, "4c", 0.0032, 0.25, 0.192], ["Ge", "4c", 0.187, 0.25, 0.5803]], "relaxed_in": "r²SCAN", "starting_structure": "one between the relaxed NiGe and PdGe, both begun in the structure of NiGe, which is a measured one from the Crystallography Open Database"}, "values": {"mixing_energy_meV_per_atom": 19.0, "interaction_parameter_eV_per_shared_site": 0.202, "formation_energy_eV_per_atom": -0.361, "density_g_per_cm3": 8.97, "volume_Å3_per_atom": 15.46, "volume_above_vegards_law_percent": 0.5}, "ground_state": {"method": "r²SCAN", "program": "dft", "energy_above_hull_meV_per_atom": 19}, "notes_on_the_results": {"notes": ["The mixing energy takes the end members on the cell's own k-points, and would be 19.4 meV per atom with them on their usual meshes. In our tests on small cells of metals, the k-points left errors of up to 4 meV per atom in the mixing energy.", "The structure is the supercell's average, in NiGe's symmetry, and the atoms lie up to 0.18 Å from its sites. A learned potential took the relaxation's first steps, and DFT finished it.", "Another structure of this formula, one from OQMD in space group Pm, lies 1 meV per atom below the crystal, which counts as a tie, and has nearly the same volume."]}, "run_times": {"this_property": ["r²SCAN single point, 5 runs (8 atoms): from 13 s (90 k-points, spin-polarised) to 27 s (320 k-points, spin-polarised, light settings) on 4 vCPUs (Intel Xeon), summing to 98 s.", "r²SCAN relaxation, 2 runs (8 atoms): 8 s (840 k-points, 5 steps) and 14 s (350 k-points, 6 steps) on 16 vCPUs.", "r²SCAN single point with band energies (8 atoms, 400 k-points, bands at 345 k-points): 7 s on 16 vCPUs (AMD EPYC).", "The learned potential PET-MAD, first guess at the structure, which DFT may not use (8 atoms): 15 s on 4 vCPUs (AMD EPYC).", "r²SCAN single point, 7 runs (8 atoms): from 9 s (240 k-points, light settings) to 70 s (960 k-points) on 4 vCPUs (AMD EPYC), summing to 3.1 min.", "r²SCAN single point (64 atoms, 120 k-points): 5.0 min on 16 vCPUs (AMD EPYC).", "r²SCAN relaxation, 3 runs (5 steps): from 10 s (8 atoms, 320 k-points) to 5.1 min (64 atoms, 48 k-points) on 16 vCPUs (AMD EPYC), summing to 5.5 min.", "r²SCAN single point with band energies (8 atoms, 320 k-points, bands at 292 k-points): 9 s on 16 vCPUs (AMD EPYC).", "The learned potential PET-MAD, relaxations of the shaken end members, with the choice of their supercell (64 atoms): 30 s on 4 vCPUs (AMD EPYC).", "icet and the learned potential PET-MAD, search for a special quasirandom structure, and its relaxation to start DFT from (64 atoms): 44 s on 4 vCPUs (AMD EPYC).", "Together these used 3.4 vCPU-hours.", "Its runs, timed or not, include those on its pure end members."]}}